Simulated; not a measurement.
{"formula": "AgInO2", "space_group": "R-3m", "property": "relaxed structure and formation energy", "method": {"name": "r²SCAN", "program": "dft", "known_error": "On oxides and halides in our tests, it missed measured formation enthalpies by 0.07 eV per atom and volumes by 1% on average. Its competing phases and elements may have used one too. Put on one zero, their energies agreed within 0.13 meV per atom in nine of ten, but about one magnetic run in fifty ended in another state."}, "notes": ["A learned potential took the relaxation's first steps, and DFT finished it. No distortion of lower symmetry was looked for, except any that an order of spins or orbitals brings, so the crystal may be unstable against one.", "The hull is built from a list of measured and predicted phases of these elements, in the same method. Most of those were relaxed by a learned potential and then loosely by DFT, which in a few left the potential's cell as it was.", "In our tests the cohesive energies of 22 transition metals missed by 0.4 eV per atom on average, and a compound carries its elements' errors in proportion.", "The formation energy is relative to fcc Ag, tetragonal In and O₂ molecules.", "r²SCAN puts Cu's and Ag's filled d levels too high, so such a compound's gap is typically 0.8 to 1.5 eV too narrow, and can close."], "values": {"formation_energy_eV_per_atom": -1.243, "energy_above_hull_meV_per_atom": 0, "cohesive_energy_eV_per_atom": 3.98, "band_gap_eV": 0.73, "gap_is_direct": false, "least_direct_gap_eV": 1.51, "density_g_per_cm3": 7.17, "volume_Å3_per_atom": 14.75, "magnetic_order": "none", "dimensions_of_bonding": 3, "is_polar": false, "nearest_neighbours_Å": {"Ag–O": 2.08, "In–O": 2.18}, "neighbours": {"Ag": "2 O at 2.08 Å (180° apart)", "In": "6 O at 2.18 Å [InO₆ octahedron, angles 82 to 98°]", "O": "1 Ag at 2.08 Å and 3 In at 2.18 Å"}, "shortest_distances_of_other_pairs_Å": {"Ag–Ag": 3.28, "In–In": 3.28, "Ag–In": 3.68}, "lowest_mixture_of_other_formulas": [{"formula": "In2O3", "space_group": "Ia-3", "share_of_atoms": 0.625, "formation_energy_eV_per_atom": -1.851, "structure_is_from": "the Materials Project"}, {"formula": "Ag2O", "space_group": "Pn-3m", "share_of_atoms": 0.375, "formation_energy_eV_per_atom": -0.148, "structure_is_from": "the Materials Project"}], "energy_above_that_mixture_meV_per_atom": -31}, "measured": ["Measured at an unlisted temperature: a = 3.277 Å and c = 18.878 Å (Köhler and Jansen, Journal of Solid State Chemistry, 1987; COD 1509397). The relaxed volume is 0.8% larger. In the measured cell, the relaxed fractional coordinates put every atom within 0.01 Å of its measured place.", "The measured optical gap is 2.1 eV, from a Tauc plot, at an unstated temperature, by diffuse reflectance, on a powder, taken here to be of the form with space group R-3m (Zwiener et al., 2019).", "Measured: band gap 2.0 eV.", "Measured: band gap 1.92 eV (α, delafossite).", "Measured: smallest direct gap 3.0 eV (3-layer polytype, powder, diffuse reflectance).", "Measured: volume 14.63 Å³/atom (diffraction)."], "structure": {"cell": {"a": 3.284, "c": 18.951}, "sites": [["Ag", "3a", 0, 0, 0], ["In", "3b", 0, 0, 0.5], ["O", "6c", 0, 0, 0.11]], "relaxed_in": "r²SCAN", "before_relaxation": {"source": "a measured one from the Crystallography Open Database", "space_group": "R-3m", "cell": {"a": 3.277, "c": 18.878}, "sites": [["Ag", "3a", 0, 0, 0], ["In", "3b", 0, 0, 0.5], ["O", "6c", 0, 0, 0.11]]}}, "notes_on_the_results": {"notes": ["Through its 6 O, In shares edges with 6 In. That count leaves out Ag.", "Another structure of this formula, one from the Materials Project in space group P6_3/mmc, is level with the crystal, and has nearly the same volume.", "The relaxed crystal is itself among the listed phases, one from the Materials Project, and the Materials Project or the COD lists a sample in its space group.", "No lower state came from starting with parallel or opposed spins.", "The band gap is indirect, from a point near k = (0.16, 0.42, 1) to Γ. The least direct gap lies at Γ. Here k is in the reciprocal axes of the conventional cell."]}, "run_times": {"relaxation_and_ground_state": ["r²SCAN single point, 5 runs: from 3 s (4 atoms, 196 k-points, spin-polarised) to 10 s (8 atoms, 128 k-points, spin-polarised, light settings) on 4 vCPUs (AMD EPYC), summing to 26 s.", "r²SCAN relaxation (4 atoms, 432 k-points, 5 steps): 5 s on 4 vCPUs (AMD EPYC).", "r²SCAN single point with band energies, 2 runs (4 atoms, 400 k-points): 5 s (bands at 33 k-points) and 9 s (bands at 214 k-points) on 4 vCPUs (AMD EPYC).", "Together these used 3.0 vCPU-minutes."]}}